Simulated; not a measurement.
{"formula": "Li8HgAl2", "space_group": "R-3m", "property": "orbital make-up of the electronic states", "method": {"name": "r²SCAN, with Löwdin's projections of the states", "program": "our DFT code", "known_error": "In our tests on 61 crystals, our DFT code and VASP agreed within 0.05 eV on a centre and 1 point on a share nine times in ten, but another choice of orbitals often changes a share by 10 to 60% of itself, and typically moves a centre by 0.1 eV, or by 0.3 for an early metal's d and 0.7 for a metal's p."}, "notes": ["Our DFT code projects the states on free atoms' orbitals, made orthogonal by Löwdin's method, and our own script averages over energy, so counts and shares are approximate.", "A shell's centre is the mean energy of the middle 80% of its filled states, over all its element's atoms, and its marks are the means around their 10% and 90% points. Its count includes its share of the bonds, so a formally empty shell has one too.", "Energies are from the Fermi level, and states are counted down to −17 eV. A shell may have gaps between its marks, so its centre is a mean and needn't be a level. Weight in a distant band can pull a mark far out, and the centre too.", "Densities of states are of both spins, and are converged to about 5%, except beside narrow peaks and in dips. Those at the Fermi level are averaged over about 0.1 eV, so beside a steep edge they take in its tail.", "These states are calculated without spin–orbit coupling, which would split Hg 5d."], "caution": "Some of these results are doubtful; see the notes after them.", "structure": {"cell": {"a": 4.588, "c": 30.73}, "sites": [["Li", "6c", 0, 0, 0.0896], ["Li", "6c", 0, 0, 0.1758], ["Li", "6c", 0, 0, 0.2657], ["Li", "6c", 0, 0, 0.3634], ["Hg", "3a", 0, 0, 0], ["Al", "6c", 0, 0, 0.457]], "relaxed_in": "r²SCAN", "starting_structure": "a calculated one from the Open Quantum Materials Database"}, "values": {"filled_shells": {"Hg 5d": {"electrons_per_atom": 10.0, "centre_eV": -7.56, "lower_mark_eV": -7.6, "upper_mark_eV": -7.5}, "Al 3p": {"electrons_per_atom": 3.0, "centre_eV": -1.51, "lower_mark_eV": -3.6, "upper_mark_eV": -0.4}}, "states_at_the_fermi_level_per_eV_per_atom": 0.37, "mean_states_per_eV_per_atom_in_ranges_from_the_fermi_level": {"−1.5 to 0 eV": 0.37, "−0.3 to 0 eV": 0.35, "0 to 0.3 eV": 0.33, "0 to 1.5 eV": 0.27}, "shares_at_the_fermi_level_percent": {"Al 3p": 40, "the rest": 60}, "states_at_the_fermi_level_per_eV_per_atom_of_its_element": {"Hg 5d": 0.008, "Al 3p": 0.81}}, "ground_state": {"method": "r²SCAN", "program": "our DFT code", "energy_above_hull_meV_per_atom": 17, "magnetic_order": "none"}, "notes_on_the_results": {"notes": ["Within 1.5 eV of the Fermi level the density of states, per eV and atom and averaged over about 0.1 eV, is highest (0.43) at −0.95 eV. It stays above half of that from −2.28 to +1.08 eV, which reaches beyond those 1.5 eV. Within 1.5 eV of the Fermi level it is lowest (0.15) at the upper end of that range.", "The rest of the states lies in shells that aren't named, such as most elements' outer s, or in no orbital, as between the atoms. At the Fermi level it is so large that the named shells are a poor description. Most metals' empty p shells aren't projected on, so their neighbours' counts and shares take in part of that weight."]}, "run_times": {"this_property": ["Our DFT code, r²SCAN single point with density of states (11 atoms, 9×9×9 k-mesh, 17×17×17 k-mesh for the density of states): 76 s on 16 vCPUs (Intel Xeon)."]}}